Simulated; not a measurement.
{"formula": "Ag2GeO2F2", "space_group": "C2/m", "property": "effective masses", "method": {"name": "r²SCAN without spin–orbit coupling or phonons, as the bare bands' conductivity masses, averaged over each edge's carriers at 300 K", "program": "The DFT code and BoltzTraP2 26.3.1"}, "notes": ["A carrier's mass is the harmonic mean over directions.", "The distance to the next band is the least at one k-point, among the states within 0.1 eV of the edge.", "Coordinates of k are in the reciprocal axes of the conventional cell.", "The remaining notes are on the crystal's structure and ground state.", "r²SCAN puts Cu's and Ag's filled d levels too high, so such a compound's gap is typically 0.8 to 1.5 eV too narrow, and can close."], "caution": "Some of these results are doubtful; see the notes after them.", "structure": {"cell": {"a": 10.661, "b": 2.803, "c": 6.484, "beta": 118.59}, "sites": [["Ag", "4i", 0.1542, 0, 0.6872], ["Ge", "2a", 0, 0, 0], ["O", "4i", 0.3996, 0, 0.0495], ["F", "4i", 0.1359, 0, 0.3203]], "relaxed_in": "r²SCAN", "starting_structure": "a calculated one from the Alexandria database"}, "values": {"electron_mass_mₑ": 0.35, "electron_masses_by_direction_mₑ": {"at 14° from c": 0.27, "along b": 0.36, "at 14° from the normal to the bc plane": 0.46}, "electron_density_of_states_mass_mₑ": 0.35, "effective_density_of_conduction_states_at_300_K_per_cm3": 5.1e+18, "conduction_bottom_at": "Γ", "distance_to_the_next_conduction_band_eV": 4.2, "hole_mass_mₑ": 4.3, "hole_masses_by_direction_mₑ": {"at 8° from a": 2.0, "at 8° from the normal to the ab plane": 6.9, "along b": 19}, "hole_density_of_states_mass_mₑ": 13, "effective_density_of_valence_states_at_300_K_per_cm3": 1.2e+21, "valence_top_at": "near k = (0.03, 0.18, 0.37)", "distance_to_the_next_valence_band_eV": 0.12}, "ground_state": {"method": "r²SCAN", "program": "dft", "energy_above_hull_meV_per_atom": 32, "magnetic_order": "none"}, "notes_on_the_results": {"notes": ["HSE06 puts the valence top near k = (0, 0.4, 0), so the holes' masses may differ from these.", "The gap of these bands, 1.01 eV, is well under HSE06's with spin–orbit coupling, 2.12, so a light band's mass is probably too light."], "on_the_method": {"known_error": "We have no test on bands as narrow as its holes', whose masses depend strongly on the functional, and whose real carriers often hop as small polarons."}}, "run_times": {"this_property": ["r²SCAN single point with band energies, 6 runs (7 atoms, 108 k-points): from 7 s (bands at 1 k-point) to 23 s (bands at 320 k-points) on 4 vCPUs (AMD EPYC), summing to 74 s.", "BoltzTraP2, band interpolation and Boltzmann transport (7 atoms, 5 bands, 701 irreducible k-points): 19 s on 4 vCPUs (AMD EPYC).", "Together these used 6.2 vCPU-minutes."]}}